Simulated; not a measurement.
{"formula": "RbGaSbH", "space_group": "P3m1", "property": "refractive index and optical absorption", "method": {"name": "r²SCAN+rVV10 by independent particles, moved to HSE06's gap, without excitons, local fields, phonons or spin–orbit coupling", "program": "dft", "known_error": "In our tests on 54 crystals with direct gaps over 1.2 eV, it missed the refractive index measured below the gap by 3% on average, while Abbe numbers were about a quarter too high, and absorption near the edge was often only half the measured."}, "notes": ["If p, d or f levels of Sb form a band edge, spin–orbit coupling mixes them, which can shrink the spread between polarisations.", "The onsets share the error of HSE06's gap. In our tests on 150 semiconductors to which it gave 1 to 4 eV, HSE06 missed the measured gap by 0.3 eV on average, and was up to about 1 eV too narrow in ionic ones.", "The remaining notes are on the crystal's structure and ground state.", "Without spin–orbit coupling, a narrow gap in r²SCAN+rVV10 of a compound of Sb, Te, Hg or Tl can be too wide as well as too narrow.", "With spin–orbit coupling a gap in r²SCAN+rVV10 is usually too narrow, so it needn't be nearer the real one than the gap without."], "caution": "Some of these results are doubtful; see the notes after them.", "structure": {"cell": {"a": 4.378, "c": 6.194}, "sites": [["Rb", "1a", 0, 0, 0], ["Ga", "1b", "1/3", "2/3", 0.4144], ["Sb", "1c", "2/3", "1/3", 0.5585], ["H", "1b", "1/3", "2/3", 0.1522]], "relaxed_in": "r²SCAN+rVV10", "starting_structure": "a calculated one from the Alexandria database"}, "values": {"refractive_index_at_long_wavelengths": 2.79, "electronic_permittivity": 7.8, "refractive_index_at_589_nm": 3.04, "refractive_index_at_589_nm_by_polarisation": {"across c": 3.3, "along c": 2.47}, "birefringence_at_long_wavelengths": 0.717, "birefringence_at_589_nm": 0.828, "abbe_number": null, "onset_of_direct_absorption_at_1_per_μm_eV": 1.46, "onset_above_band_gap_eV": 0.02, "onset_of_direct_absorption_at_10_per_μm_eV": 1.88, "direct_absorption_at_589_nm_per_μm": 12, "efficiency_of_an_ideal_solar_cell_0.5_μm_thick_by_direct_absorption_percent": 31.9}, "ground_state": {"method": "r²SCAN+rVV10", "program": "dft", "energy_above_hull_meV_per_atom": 0, "magnetic_order": "none"}, "notes_on_the_results": {"notes": ["Every transition is moved up by 0.35 eV, which makes the least direct gap 1.44 eV, as in HSE06. That is also its band gap.", "The transition across r²SCAN+rVV10's least direct gap, at A, is allowed: its Kane energy 2|p|²/m is 12.76 eV, as a mean over polarisations (19 across c and 0.00 along c). That is summed over the 2 transitions within about 0.03 eV of the lowest.", "Some polarisation reaches 1 per μm at 1.45 eV, and at 2.37 eV all of them do, a spread of 0.92 eV. By axis, it is first reached at 1.45 eV across c and 2.37 eV along c.", "Up to 8 eV, the mean ε₂, smoothed by 0.1 eV, has peaks of 13 at 3.7 eV and 7.0 at 6.1 eV.", "Light of 589 nm lies above the direct gap, so the index there is the real part of a complex one, which we haven't tested and which can change fast with the wavelength. The mean index doesn't rise from 656 nm to 486, where it is 3.26 and 3.10, so it has no Abbe number.", "Sunlight (AM1.5G) offers 31.1 mA/cm² above the band gap of 1.44 eV, of which a film 500 nm thick on a mirror, with no reflection at its front, absorbs 30.2. With only the radiative loss of a perfect absorber with that gap, a film's efficiency would be 31.9%.", "Spin–orbit coupling, which is left out, narrows the least direct gap by 0.21 eV, and may move the onsets by as much."]}, "run_times": {"this_property": ["HSE06 single point (4 atoms, 144 k-points): 13 s on 16 vCPUs (Intel Xeon).", "r²SCAN+rVV10 single point with independent-particle optics (4 atoms, 240 k-points, 39 bands, k·p interpolation between the k-points): 32 s on 4 vCPUs (Intel Xeon).", "r²SCAN+rVV10 single point with independent-particle optics (4 atoms, 240 k-points, 1 k-point for the optics, 7 empty bands): 15 s on 4 vCPUs (Intel Xeon).", "Together these used 6.6 vCPU-minutes."]}}